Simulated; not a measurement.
{"formula": "BiCrO3", "space_group": "C2/c", "property": "lattice thermal conductivity", "of": {"temperature_K": 600}, "method": {"name": "the phonons' Boltzmann equation with three-phonon, four-phonon and isotope scattering but none by spins, and wave-like tunnelling between branches, on forces from r²SCAN+U", "program": "The DFT code, phono3py 4.13 and FourPhonon 1.3, with our own scripts for the force constants", "known_error": "In our test of r²SCAN near 300 K on 7 crystals with such strongly damped phonons, it was typically a factor of 1.4 from the measured value, and mostly too low. None of those was a metal or a magnet, or held hydrogen."}, "notes": ["The conductivity is a mean over directions, for the perfect lattice as it is at 0 K, whether or not that survives to this temperature.", "The force constants were fitted to the forces in 36 randomly displaced supercells, with Born charges found by perturbation theory with PBEsol+U, on the crystal as relaxed in that, with a U of 2.8 eV on Cr.", "The forces are those of the antiferromagnetic state that was calculated, at 0 K. Heat that the spins carry is left out, and so is their scattering of phonons. That scattering would lower the lattice's part, above all where the spins are disordered. In our test at 300 K, MnF₂, MnO and MnTe, and NiO and Fe₂O₃ with a U, came out at 0.7 to 1.4 times their measured conductivities, but Cr₂O₃ at 3.4 times.", "The strongest bonds set the cubic forces' share, which says little of a loosely held atom.", "The carriers' medians are weighted by the heat that each mode carries, and that of the free path needn't be the product of the other two. These medians follow whichever modes still carry the heat, so more scattering can raise them.", "Branches are counted from the lowest at each wavevector.", "The phonons' mesh has 350 wavevectors, and a listed mode's share of the heat is that of all its equivalent wavevectors together. The modes nearest Γ also stand for the longer waves that the mesh misses, so their shares, and those of the lowest frequencies, depend on the mesh. The four-phonon rates are sampled at random, so the lifetime and share of a mode that is scattered mostly that way can be far off.", "Tunnelling between branches is in the conductivity, and is left out of the shares of the heat and of the medians.", "The grains' walls are taken to scatter every phonon. The values by axis within one grain have the bulk crystal's tunnelling.", "An element's sites are numbered in the order in which the structure lists them.", "The heat capacity and the diffusivity too are the vibrations' alone.", "Wavevectors q are in the reciprocal axes of the conventional cell.", "The vibrations are calculated without spin–orbit coupling, which can shift them with such heavy atoms.", "The remaining notes are on the crystal's structure and ground state.", "The measured crystal that matches it was made under high pressure, and may be only metastable at normal pressure.", "In our tests on oxides, the gap in r²SCAN with a U missed measured ones by 0.5 eV on average, and was about as often too wide as too narrow.", "With spin–orbit coupling a gap in r²SCAN+U is usually too narrow, so it needn't be nearer the real one than the gap without.", "r²SCAN+U can choose the wrong magnetic order, or give one to a crystal that really has none."], "caution": "Some of these results are doubtful; see the notes after them.", "structure": {"cell": {"a": 9.49, "b": 5.506, "c": 9.626, "beta": 108.71}, "sites": [["Bi", "8f", 0.1333, 0.2098, 0.6308], ["Cr", "4c", 0.25, 0.25, 0], ["Cr", "4e", 0, 0.2391, 0.25], ["O", "8f", 0.0861, 0.1968, 0.0863], ["O", "8f", 0.1449, 0.0238, 0.8419], ["O", "8f", 0.1543, 0.4718, 0.3668]], "relaxed_in": "r²SCAN+U (U = 1 eV on Cr)", "starting_structure": "a measured one from the Crystallography Open Database"}, "values": {"conductivity_W_per_m_K": 2.0, "conductivity_by_axis_W_per_m_K": {"a": 2.0, "b": 2.0, "c": 1.8}, "principal_conductivities_W_per_m_K": [1.8, 2.0, 2.1], "isotopically_pure_conductivity_W_per_m_K": 2.0, "conductivity_in_100_nm_grains_W_per_m_K": 1.7, "conductivity_by_axis_within_one_100_nm_grain_W_per_m_K": {"a": 1.7, "b": 1.8, "c": 1.6}, "frequency_below_which_heat_is_carried_in_100_nm_grains_cm-1": {"50%": 59, "90%": 304}, "percent_of_heat_by_the_lowest_three_branches_in_100_nm_grains": 53, "lattice_thermal_diffusivity_mm2_per_s": 0.61, "isochoric_heat_capacity_MJ_per_m3_K": 3.26, "heat_carriers": {"median_free_path_nm": 13, "median_speed_km_per_s": 2.5, "median_lifetime_ps": 5.7, "percent_of_heat_capacity_that_carries_half_the_heat": 0.46}, "frequency_below_which_heat_is_carried_cm-1": {"50%": 47, "90%": 273}, "percent_of_heat_by_frequency_cm-1": {"0 to 50": 53, "50 to 100": 19, "100 to 150": 6, "150 to 200": 5, "200 to 250": 5, "250 to 300": 4, "300 to 350": 3, "350 to 400": 2, "over 400": 3}, "percent_of_heat_by_branch": {"1": 21, "2": 24, "3": 17, "4": 2, "5": 3, "6": 2, "7 to 60": 31}, "modes_that_carry_the_most_heat": [{"branch": 3, "at": "q = (1/5, 0, 0)", "equivalent_wavevectors": 2, "frequency_cm-1": 40, "speed_km_per_s": 5.0, "lifetime_ps": 15, "percent_of_heat": 4.8}, {"branch": 1, "at": "q = (0, 1/7, 0)", "equivalent_wavevectors": 2, "frequency_cm-1": 25, "speed_km_per_s": 2.8, "lifetime_ps": 30, "percent_of_heat": 3.6}, {"branch": 3, "at": "q = (0, 0, 1/5)", "equivalent_wavevectors": 2, "frequency_cm-1": 40, "speed_km_per_s": 5.2, "lifetime_ps": 11, "percent_of_heat": 3.5}, {"branch": 3, "at": "q = (0, 1/7, 0)", "equivalent_wavevectors": 2, "frequency_cm-1": 41, "speed_km_per_s": 3.9, "lifetime_ps": 12, "percent_of_heat": 3.0}, {"branch": 2, "at": "q = (1/5, 0, −1/5)", "equivalent_wavevectors": 2, "frequency_cm-1": 25, "speed_km_per_s": 2.8, "lifetime_ps": 28, "percent_of_heat": 2.8}, {"branch": 1, "at": "q = (0, 1/7, 1/5)", "equivalent_wavevectors": 4, "frequency_cm-1": 32, "speed_km_per_s": 2.6, "lifetime_ps": 16, "percent_of_heat": 2.7}, {"branch": 2, "at": "q = (1/5, 0, 0)", "equivalent_wavevectors": 2, "frequency_cm-1": 23, "speed_km_per_s": 3.0, "lifetime_ps": 23, "percent_of_heat": 2.6}, {"branch": 1, "at": "q = (1/5, 0, −1/5)", "equivalent_wavevectors": 2, "frequency_cm-1": 24, "speed_km_per_s": 2.6, "lifetime_ps": 23, "percent_of_heat": 2.1}], "heat_capacity_weighted_anharmonic_linewidth_percent_of_frequency": 5.8, "cubic_forces_at_classical_thermal_displacements_percent_of_harmonic": 20, "four_phonon_percent_of_heat_carrying_phonons_scattering": 20, "tunnelling_percent_of_conductivity": 33}, "ground_state": {"method": "r²SCAN+U", "program": "dft", "energy_above_hull_meV_per_atom": 20, "magnetic_order": "antiferromagnetic"}, "notes_on_the_results": {"notes": ["The direction of the lowest principal value lies 17° from c.", "The conductivity would be 18% higher without four-phonon scattering, and unchanged in the relaxation-time approximation.", "Our own correction for the longest sound waves, which phono3py's mesh samples poorly, gives 12% of the conductivity.", "Tunnelling isn't calculated again for the mean values without four-phonon scattering, with one isotope of each element and in grains, but is held at 0.65 W/(m K).", "By the fitted force constants, the lowest optical mode at Γ is 58 cm⁻¹, with 81% of its kinetic energy on Bi and 14% on O; and the lowest mode of the waves that double the cell, at the zone-boundary point q = (1, 0, 0), is 36 cm⁻¹, with 55% of its kinetic energy on O (27% on O3 and 25% on O2) and 45% on Bi. Under 40 cm⁻¹ the fit can be off by tens of cm⁻¹, and can hide a weak instability.", "At 600 K its phonons are strongly damped. Heat then also shifts their frequencies, which is left out, and can change the value by a third or more.", "A separate calculation of its harmonic spectrum, by frozen waves, found no imaginary mode at its own wavevectors.", "The remaining notes are on the crystal's structure and ground state.", "The ground state's band edges weren't searched for again with spin–orbit coupling, so its gap with that may be too wide."]}, "run_times": {"this_property": ["Drawing of randomly displaced supercells: 3 s on 4 vCPUs (Intel Xeon).", "r²SCAN+U single point, 40 runs (spin-polarised): from 46 s (200 atoms, 1 k-point) to 4.2 min (200 atoms, 4 k-points) on 16 vCPUs, summing to 62 min.", "PBEsol+U single point, 2 runs (40 atoms, spin-polarised): 20 s (24 k-points) and 28 s (80 k-points) on 16 vCPUs (AMD EPYC).", "PBEsol+U relaxation (40 atoms, 24 k-points, spin-polarised, 6 steps): 22 s on 16 vCPUs (AMD EPYC).", "PBEsol+U single point with band energies, 2 runs (40 atoms, 80 k-points, spin-polarised): 45 s (bands at 24 k-points) and 71 s (bands at 73 k-points) on 16 vCPUs (AMD EPYC).", "PBEsol+U DFPT permittivity and Born charges with their ground state (40 atoms, 32 k-points, 256-point k-mesh for the field's response in a reduced basis, spin-polarised): 16 min on 32 vCPUs (AMD EPYC).", "phono3py and FourPhonon, phonon Boltzmann transport with three-phonon scattering and randomly sampled four-phonon processes, after a fit of force constants to given forces (20 atoms, 350 three-phonon q-points): 6.2 min on 16 vCPUs (AMD EPYC).", "Together these used 28 vCPU-hours."]}}